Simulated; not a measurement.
{"formula": "La2BiO2", "space_group": "I4/mmm", "property": "orbital make-up of the electronic states", "method": {"name": "r²SCAN, with Löwdin's projections of the states", "program": "our DFT code", "known_error": "In our tests on 61 crystals, our DFT code and VASP agreed within 0.05 eV on a centre and 1 point on a share nine times in ten, but another choice of orbitals often changes a share by 10 to 60% of itself, and typically moves a centre by 0.1 eV, or by 0.3 for an early metal's d and 0.7 for a metal's p."}, "notes": ["Our DFT code projects the states on free atoms' orbitals, made orthogonal by Löwdin's method, and our own script averages over energy, so counts and shares are approximate.", "A shell's centre is the mean energy of the middle 80% of its filled states, over all its element's atoms, and its marks are the means around their 10% and 90% points. Its count includes its share of the bonds, so a formally empty shell has one too.", "What a shell has below the lowest energy that is counted, as in the 2s bands of N, O and F, is left out, so its count can be short.", "Energies are from the Fermi level, and states are counted down to −12 eV, or −17 for Bi 6s. A shell may have gaps between its marks, so its centre is a mean and needn't be a level. Weight in a distant band can pull a mark far out, and the centre too.", "Densities of states are of both spins, and are converged to about 5%, except beside narrow peaks and in dips. Those at the Fermi level are averaged over about 0.1 eV, so beside a steep edge they take in its tail.", "The rest of the states lies in shells that aren't named, such as most elements' outer s, or in no orbital, as between the atoms. Most metals' empty p shells aren't projected on, so their neighbours' counts and shares take in part of that weight.", "The d shell of La is wide enough to take in part of the neighbours' states, so its weight in the filled states and at the Fermi level can be too high.", "The f shell of La is empty in the free atom, so its count is mixed in from other states, and its weight in the filled states and at the Fermi level depends much on the projection.", "These states are calculated without spin–orbit coupling, which would split Bi 6p."], "values": {"filled_shells": {"La 5d": {"electrons_per_atom": 1.3, "centre_eV": -3.93, "lower_mark_eV": -5.9, "upper_mark_eV": -1.2}, "La 4f": {"electrons_per_atom": 0.2, "centre_eV": -3.35, "lower_mark_eV": -4.7, "upper_mark_eV": -1.0}, "Bi 6s": {"electrons_per_atom": 1.8, "centre_eV": -10.26, "lower_mark_eV": -10.6, "upper_mark_eV": -9.5}, "Bi 6p": {"electrons_per_atom": 3.7, "centre_eV": -1.55, "lower_mark_eV": -2.6, "upper_mark_eV": -0.7}, "O 2p": {"electrons_per_atom": 4.7, "centre_eV": -4.24, "lower_mark_eV": -4.8, "upper_mark_eV": -3.3}}, "states_at_the_fermi_level_per_eV_per_atom": 0.15, "mean_states_per_eV_per_atom_in_ranges_from_the_fermi_level": {"−1.5 to 0 eV": 0.4, "−0.3 to 0 eV": 0.16, "0 to 0.3 eV": 0.16, "0 to 1.5 eV": 0.13}, "shares_at_the_fermi_level_percent": {"Bi 6p": 70, "La 5d": 16, "La 4f": 5, "O 2p": 3, "Bi 6s": 1, "the rest": 4}, "states_at_the_fermi_level_per_eV_per_atom_of_its_element": {"La 5d": 0.063, "La 4f": 0.02, "Bi 6s": 0.011, "Bi 6p": 0.54, "O 2p": 0.011}}, "structure": {"cell": {"a": 4.078, "c": 14.244}, "sites": [["La", "4e", 0, 0, 0.3352], ["Bi", "2a", 0, 0, 0], ["O", "4d", 0, 0.5, 0.25]], "relaxed_in": "r²SCAN", "starting_structure": "a calculated one from the Materials Project"}, "ground_state": {"method": "r²SCAN", "program": "our DFT code", "energy_above_hull_meV_per_atom": 0, "magnetic_order": "none"}, "notes_on_the_results": {"notes": ["Within 1.5 eV of the Fermi level the density of states, per eV and atom and averaged over about 0.1 eV, is highest (1.31) at −1.30 eV. It stays above half of that from −1.43 to −1.07 eV. Within 1.5 eV of the Fermi level it is lowest (0.000) at +1.45 eV."]}, "run_times": {"this_property": ["Our DFT code, r²SCAN single point with density of states (5 atoms, 9×9×9 k-mesh, 17×17×17 k-mesh for the density of states): 9 s on 16 vCPUs (AMD EPYC)."]}}